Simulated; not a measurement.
{"formula": "RbCoO2", "space_group": "I-42d", "property": "altermagnetism and spin splitting", "method": {"name": "r²SCAN+U (U = 2.3 eV on Co)", "program": "dft", "known_error": "Its classing of a given order agreed with a second analysis for all 137 antiferromagnets in our tests, and r²SCAN overstated the largest splitting by 40% in the one metal that we set against photoemission (Yang et al., arXiv:2405.12575)."}, "notes": ["The remaining notes are on the crystal's structure and ground state.", "In our tests on oxides, the gap in r²SCAN with a U missed measured ones by 0.5 eV on average, and was about as often too wide as too narrow.", "r²SCAN+U can choose the wrong magnetic order, or give one to a crystal that really has none."], "values": {"is_altermagnet": true, "largest_spin_moment_within_a_sphere_μB": 2.73, "wave_type": "g", "mean_splitting_in_the_top_1_eV_of_filled_states_eV": 0.013, "mean_splitting_in_the_bottom_1_eV_of_empty_states_eV": 0.003, "largest_splitting_in_those_filled_states_eV": 0.242, "is_clearly_below_other_sorts_of_order": true, "best_other_order_less_best_altermagnet_meV_per_magnetic_atom": 55}, "structure": {"cell": {"a": 5.928, "c": 7.31}, "sites": [["Rb", "4a", 0, 0, 0], ["Co", "4b", 0, 0, 0.5], ["O", "8d", 0.3945, 0.25, 0.125]], "relaxed_in": "r²SCAN+U (U = 2.3 eV on Co)", "starting_structure": "a guess, made by putting other elements into another crystal's structure, and relaxing or resizing it with learned potentials"}, "ground_state": {"method": "r²SCAN+U", "program": "dft", "energy_above_hull_meV_per_atom": 0, "magnetic_order": "antiferromagnetic"}, "notes_on_the_results": {"notes": ["In the calculated order, spins are opposed in all of the Co–Co pairs at 3.48 Å. The real crystal's pattern can be another.", "It is an altermagnet, of g-wave type. No translation or inversion takes one spin's atoms to the other's, but a twofold rotation does. So the two spins' bands are split, with a sign that changes across four surfaces through Γ. Of the orders that were searched, the best that isn't an altermagnet lies 55 meV per Co higher. That compares the best order of each sort on the structure and k-points of the search's rougher runs, and so leaves out what each gains by relaxing. An order that alternates from cell to cell is no altermagnet. For each of the 3 distinct ways to double the cell, the one that is most like this order was also run, with no atom moved from this order's own relaxed structure. The lowest of those, which alternates across the (101) planes, lies 66 meV per Co higher. The energy that is given for the best other order counts the lowest of the doubled cells too.", "The splittings leave out spin–orbit coupling, and are between each band and the same band of the other spin at its k-point. A mean splitting is over a mesh of 1,009 k-points that is skewed to keep off the planes where symmetry allows no splitting. The largest splitting found in the top 1 eV of the filled states is 0.24 eV, between −1.21 and −0.97 eV from the valence top, at a point near k = (0.49, 0.24, 0.05). Bands are paired in order of energy, which understates a splitting where they cross. Here k is in the reciprocal axes of the conventional cell."]}, "run_times": {"this_property": ["r²SCAN+U single point with band energies (8 atoms, 300 k-points, bands at 504 k-points, spin-polarised): 56 s on 16 vCPUs (Intel Xeon).", "r²SCAN+U single point, 2 runs (spin-polarised): 35 s (8 atoms, 6×6×6 k-mesh) and 52 s (16 atoms, 108 k-points) on 4 vCPUs (Intel Xeon).", "r²SCAN+U single point, 2 runs (16 atoms, 108 k-points, spin-polarised): 27 to 30 s each on 16 vCPUs (Intel Xeon).", "Together these used 36 vCPU-minutes."]}}